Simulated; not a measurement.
{"material": "amorphous Lu₀.₉Zr₀.₁O₁.₅₅ on GaN", "family": "amorphous insulators on GaN and silicon carbide", "design": {"channel": "GaN", "host": "Lu", "guest": "Zr", "share": 0.1, "nitrogen": 0}, "what": "one cell of amorphous Lu₀.₉Zr₀.₁O₁.₅₅", "formula": "Lu36Zr4O62", "method": "Quenched from the melt with the learned potential PET-MAD, which also gave the vibrations, and relaxed with its cell in r²SCAN (our DFT code). The gap with vibrations is from one snapshot, so its difference from the gap at rest is noisy. A gap is at Γ. It passes over one filled level for every 20 anions, and up to as many empty ones that are spread over fewer than ten atoms. The optical permittivity is from r²SCAN in VASP.", "check_against_measurements": {"summary": "Barriers for holes were compared with 18 photoemission values from three groups, mostly of simple oxides on GaN. A change of insulator within one group's values was 0.63 eV off, against 1.03 eV for predicting no change, but among the metal oxides alone it was hardly better than predicting no change. Barriers for electrons failed the same check (1.6 eV off, no better than no change), and oxynitrides, the interface's own dipole and the other properties are unchecked.", "properties": {"barrier for holes": {"bar": "missed, with an error in a change of 0.63 eV, where 0.5 was allowed and predicting no change gives 1.03", "least_change_taken_as_resolved": "0.65 eV"}}, "failed": {"barrier for electrons": "an error in a change of 1.63 eV, against a bar of 0.50 and 1.60 for predicting no change"}}, "known_limit": "Against 12 measured cases on GaN and SiC, ten of this method's conduction edges were within about 0.8 eV, as often high as low. MgO's was about 3 eV too low, and that of an oxide of Al and Ti 1.5 eV too high. So a change in the barrier for electrons between insulators was no better than predicting none.", "caveats": ["By our own rule, a cell is partly crystallised if its cations' strongest Bragg peak is over half a perfect crystal's. Glassy ones have 0.15 to 0.4 of it, and some lie between.", "The hybrid's gaps of these glasses can miss those of real films by about 2 eV either way. Silica's is 9.9 eV against a measured 8.9 (Afanas'ev and Stesmans, 2000), and MgO's barriers on GaN are 2.3 eV for holes and 0.1 for electrons, against a measured 1.2 and 2.8 (Supardan and colleagues, 2019)."], "quench_ps": 13.8, "partly_crystallised": false, "density_g_cm3": 9.015, "optical_permittivity_zz": 3.83, "gap_ev": {"r2scan": 3.93, "hse06": 5.082, "dielectric_dependent_pbe0": 5.918, "dielectric_dependent_pbe0_with_vibrations": 5.793}, "cations": {"Lu": {"anions_around": 6.167, "median_bond_angstrom": 2.223}, "Zr": {"anions_around": 6.25, "median_bond_angstrom": 2.146}}, "largest_force_left_ev_angstrom": 0.043, "structure_from_learned_potential": {"lattice_angstrom": [[11.228, 0.0, 0.0], [0.0, 11.228, 0.0], [0.0, 0.0, 11.228]], "sites_fractional": [["Lu", 0.3163, 0.8181, 0.888], ["Lu", 0.9293, 0.5655, 0.5397], ["O", 0.4555, 0.1732, 0.7043], ["Lu", 0.3252, 0.43, 0.6079], ["Lu", 0.1147, 0.2232, 0.6318], ["O", 0.2181, 0.3238, 0.4817], ["O", 0.1305, 0.0591, 0.2952], ["Lu", 0.8023, 0.6392, 0.7901], ["O", 0.0023, 0.1935, 0.4636], ["O", 0.4149, 0.0873, 0.4876], ["Lu", 0.9559, 0.6882, 0.2725], ["O", 0.4276, 0.9734, 0.8378], ["O", 0.3773, 0.8813, 0.0614], ["Lu", 0.5769, 0.8831, 0.7364], ["Lu", 0.7568, 0.6133, 0.0603], ["Lu", 0.2176, 0.6897, 0.3766], ["Lu", 0.8161, 0.1936, 0.4389], ["Zr", 0.953, 0.8697, 0.0123], ["O", 0.9191, 0.4678, 0.858], ["O", 0.3611, 0.8104, 0.3091], ["Lu", 0.6753, 0.6883, 0.3313], ["O", 0.2259, 0.341, 0.7459], ["O", 0.3757, 0.0559, 0.2579], ["O", 0.058, 0.5672, 0.3888], ["O", 0.7121, 0.279, 0.5853], ["Zr", 0.5572, 0.178, 0.5599], ["O", 0.9669, 0.9539, 0.8539], ["O", 0.986, 0.656, 0.7003], ["Lu", 0.4294, 0.4539, 0.3398], ["O", 0.4617, 0.8695, 0.5725], ["Lu", 0.7565, 0.2164, 0.0185], ["Lu", 0.756, 0.3955, 0.2577], ["O", 0.1906, 0.069, 0.54], ["Lu", 0.0807, 0.1164, 0.9044], ["Lu", 0.6203, 0.4592, 0.5683], ["O", 0.401, 0.3878, 0.9512], ["O", 0.5939, 0.98, 0.1875], ["O", 0.7519, 0.2153, 0.8359], ["O", 0.7985, 0.5776, 0.2506], ["Lu", 0.421, 0.7132, 0.1508], ["Lu", 0.1037, 0.4971, 0.7824], ["O", 0.5808, 0.5599, 0.4181], ["O", 0.3337, 0.5764, 0.4784], ["O", 0.5772, 0.3664, 0.2555], ["Lu", 0.8512, 0.34, 0.7311], ["O", 0.2282, 0.206, 0.0027], ["O", 0.1173, 0.7804, 0.9383], ["O", 0.6018, 0.6819, 0.1549], ["O", 0.8136, 0.1952, 0.2395], ["O", 0.2117, 0.1063, 0.7718], ["Lu", 0.4847, 0.9445, 0.3802], ["O", 0.1163, 0.808, 0.4919], ["Lu", 0.3743, 0.7023, 0.6295], ["Lu", 0.0629, 0.8263, 0.7042], ["O", 0.9762, 0.6016, 0.104], ["O", 0.467, 0.7352, 0.794], ["Lu", 0.0542, 0.3719, 0.3908], ["O", 0.5669, 0.1724, 0.0415], ["O", 0.345, 0.6531, 0.9877], ["Lu", 0.3465, 0.2317, 0.8532], ["O", 0.3509, 0.2957, 0.2542], ["O", 0.0182, 0.4098, 0.6226], ["O", 0.7815, 0.511, 0.6484], ["O", 0.087, 0.9995, 0.0657], ["O", 0.3082, 0.5626, 0.216], ["O", 0.861, 0.0004, 0.3925], ["O", 0.7283, 0.7778, 0.6712], ["Lu", 0.2728, 0.1643, 0.3825], ["Lu", 0.3334, 0.0121, 0.6554], ["Lu", 0.4727, 0.5507, 0.8732], ["Zr", 0.7827, 0.8758, 0.5295], ["O", 0.6638, 0.8693, 0.3855], ["O", 0.9585, 0.2283, 0.0047], ["O", 0.148, 0.4729, 0.9766], ["O", 0.6855, 0.0199, 0.616], ["O", 0.846, 0.7429, 0.9458], ["O", 0.1298, 0.7703, 0.2127], ["O", 0.8437, 0.7192, 0.4447], ["O", 0.4857, 0.5139, 0.6841], ["O", 0.068, 0.3309, 0.2046], ["Lu", 0.8159, 0.0482, 0.7692], ["Lu", 0.049, 0.9854, 0.454], ["Lu", 0.1603, 0.6427, 0.0626], ["Lu", 0.9756, 0.4169, 0.0377], ["O", 0.6254, 0.1278, 0.3861], ["O", 0.8495, 0.8258, 0.1881], ["O", 0.8609, 0.3896, 0.4163], ["O", 0.9666, 0.1822, 0.7429], ["O", 0.2543, 0.5832, 0.7161], ["O", 0.6584, 0.5745, 0.9021], ["Lu", 0.238, 0.9427, 0.1828], ["Lu", 0.537, 0.9931, 0.9988], ["O", 0.9318, 0.9397, 0.6134], ["O", 0.7846, 0.4052, 0.0726], ["Lu", 0.2715, 0.3663, 0.0899], ["Zr", 0.7617, 0.981, 0.237], ["Lu", 0.0021, 0.1477, 0.1733], ["Lu", 0.518, 0.1877, 0.2249], ["O", 0.6789, 0.9615, 0.8778], ["O", 0.8461, 0.0289, 0.0805], ["O", 0.2502, 0.8405, 0.7077], ["O", 0.4779, 0.3394, 0.5038]]}, "structure_after_r2scan": {"lattice_angstrom": [[10.978, 0.059, -0.128], [0.059, 11.264, 0.106], [-0.128, 0.106, 11.406]], "sites_fractional": [["Lu", 0.3265, 0.8163, 0.8838], ["Lu", 0.9391, 0.5743, 0.5441], ["O", 0.4549, 0.1729, 0.6986], ["Lu", 0.3411, 0.4219, 0.6108], ["Lu", 0.1159, 0.2278, 0.6323], ["O", 0.2258, 0.3268, 0.4813], ["O", 0.1152, 0.0434, 0.2954], ["Lu", 0.8064, 0.6348, 0.7921], ["O", 0.0194, 0.2073, 0.4467], ["O", 0.4101, 0.0869, 0.4856], ["Lu", 0.9545, 0.7003, 0.2671], ["O", 0.4463, 0.9673, 0.8411], ["O", 0.3755, 0.8821, 0.0611], ["Lu", 0.5799, 0.8691, 0.7344], ["Lu", 0.7587, 0.6183, 0.0572], ["Lu", 0.2428, 0.6685, 0.356], ["Lu", 0.8304, 0.2002, 0.4428], ["Zr", 0.8721, 0.9128, 0.0078], ["O", 0.9187, 0.4712, 0.8612], ["O", 0.4345, 0.756, 0.3223], ["Lu", 0.6518, 0.6998, 0.3238], ["O", 0.2329, 0.3362, 0.747], ["O", 0.3526, 0.0368, 0.265], ["O", 0.0645, 0.5791, 0.3882], ["O", 0.7214, 0.2717, 0.5887], ["Zr", 0.5575, 0.1701, 0.5549], ["O", 0.9514, 0.9737, 0.8565], ["O", 0.9976, 0.6565, 0.7075], ["Lu", 0.4308, 0.4351, 0.3352], ["O", 0.458, 0.8737, 0.5791], ["Lu", 0.7292, 0.2384, 0.0233], ["Lu", 0.7378, 0.4192, 0.2698], ["O", 0.1843, 0.0685, 0.5456], ["Lu", 0.0718, 0.1255, 0.9091], ["Lu", 0.6322, 0.4492, 0.5587], ["O", 0.403, 0.3844, 0.9482], ["O", 0.5753, 0.9805, 0.2036], ["O", 0.7395, 0.2284, 0.8432], ["O", 0.7927, 0.5993, 0.2493], ["Lu", 0.4245, 0.7115, 0.1396], ["Lu", 0.1161, 0.4935, 0.7831], ["O", 0.6059, 0.5281, 0.3866], ["O", 0.35, 0.5657, 0.4795], ["O", 0.5674, 0.3474, 0.2303], ["Lu", 0.8503, 0.3479, 0.736], ["O", 0.2273, 0.2, 0.0088], ["O", 0.1352, 0.7879, 0.9308], ["O", 0.6094, 0.7063, 0.1366], ["O", 0.8148, 0.1942, 0.25], ["O", 0.2115, 0.1051, 0.782], ["Lu", 0.4742, 0.9324, 0.3857], ["O", 0.1965, 0.8053, 0.4717], ["Lu", 0.3351, 0.7225, 0.6118], ["Lu", 0.0497, 0.8306, 0.7621], ["O", 0.9761, 0.6006, 0.1093], ["O", 0.4597, 0.7275, 0.7736], ["Lu", 0.0612, 0.3839, 0.3837], ["O", 0.5352, 0.1639, 0.0316], ["O", 0.3488, 0.649, 0.9794], ["Lu", 0.3605, 0.22, 0.863], ["O", 0.3382, 0.2834, 0.2554], ["O", 0.0204, 0.4117, 0.6287], ["O", 0.7867, 0.5163, 0.6454], ["O", 0.0419, 0.007, 0.0672], ["O", 0.3132, 0.5488, 0.2071], ["O", 0.8676, 0.0036, 0.4094], ["O", 0.7366, 0.7734, 0.672], ["Lu", 0.2548, 0.1576, 0.3833], ["Lu", 0.3322, 0.0164, 0.6602], ["Lu", 0.4696, 0.5458, 0.8572], ["Zr", 0.793, 0.8743, 0.534], ["O", 0.6656, 0.8748, 0.3941], ["O", 0.94, 0.2312, 0.0116], ["O", 0.1472, 0.4742, 0.9766], ["O", 0.6843, 0.0161, 0.621], ["O", 0.8512, 0.7482, 0.9457], ["O", 0.1539, 0.7693, 0.2058], ["O", 0.857, 0.7283, 0.4434], ["O", 0.5113, 0.4697, 0.6924], ["O", 0.0712, 0.3344, 0.203], ["Lu", 0.8018, 0.0695, 0.7663], ["Lu", 0.0685, 0.9545, 0.4618], ["Lu", 0.1564, 0.6494, 0.0528], ["Lu", 0.9724, 0.4187, 0.0417], ["O", 0.6307, 0.1234, 0.3839], ["O", 0.8505, 0.856, 0.1912], ["O", 0.8625, 0.3975, 0.415], ["O", 0.9617, 0.1891, 0.74], ["O", 0.2728, 0.574, 0.7161], ["O", 0.658, 0.5811, 0.8997], ["Lu", 0.2124, 0.9493, 0.1587], ["Lu", 0.5539, 0.9817, 0.0087], ["O", 0.9528, 0.9202, 0.6136], ["O", 0.7789, 0.4183, 0.0853], ["Lu", 0.2763, 0.3676, 0.0854], ["Zr", 0.7466, 0.0015, 0.2616], ["Lu", 0.9952, 0.1596, 0.1852], ["Lu", 0.4981, 0.1713, 0.22], ["O", 0.7041, 0.9461, 0.8853], ["O", 0.7693, 0.0477, 0.0801], ["O", 0.233, 0.8511, 0.7137], ["O", 0.4883, 0.3311, 0.4936]]}, "run_times": ["r²SCAN and HSE06 on the channel's crystal in our DFT code (4 atoms): 11 s on 16 vCPUs (Intel Xeon).", "melt, quench and vibrations of the glass with PET-MAD, 6 runs (102 atoms): 1,187 to 1,775 s each on 4 vCPUs (AMD EPYC, Intel Xeon).", "r²SCAN relaxation of the glass in our DFT code, 6 runs (102 atoms): 189 to 896 s each on 16 vCPUs (AMD EPYC).", "levels of the glass in our DFT code, once with HSE06 and twice with dielectric-dependent PBE0, 6 runs (102 atoms): 499 to 1,055 s each on 16 vCPUs (AMD EPYC, Intel Xeon).", "melt and quench of the insulator on the channel with PET-MAD, 10 runs (279 atoms): 718 to 1,921 s each on 16 vCPUs (AMD EPYC, Intel Xeon).", "r²SCAN relaxation of the stack in our DFT code, 10 runs (369 atoms): 436 to 735 s each on 16 vCPUs (AMD EPYC, Intel Xeon)."]}